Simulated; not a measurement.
{"formula": "ScHfCo10", "space_group": "Pmmm", "property": "relaxed structure and formation energy", "method": {"name": "r²SCAN", "program": "dft", "known_error": "On magnetic metals in our tests, it missed measured formation enthalpies by 0.08 eV per atom and volumes by 2% on average. Its competing phases and elements may have used any of our builds. Put on one zero, their energies agreed within 0.13 meV per atom in nine of ten, but about one magnetic run in fifty ended in another state."}, "notes": ["A learned potential took the relaxation's first steps, and DFT finished it. No distortion of lower symmetry was looked for, except any that an order of spins or orbitals brings, so the crystal may be unstable against one.", "The values with spin–orbit coupling rest on a further run, with no atom moved and the spins started along c. All the others leave it out.", "The hull is built from a list of measured and predicted phases of these elements, in the same method. Most of those were relaxed by a learned potential and then loosely by DFT, which in a few left the potential's cell as it was.", "In our tests the cohesive energies of 22 transition metals missed by 0.4 eV per atom on average, and a compound carries its elements' errors in proportion.", "The states at the Fermi level are averaged over about 0.1 eV.", "A label such as Co1 counts that element's sites, in the structure's order.", "The formation energy is relative to hcp Sc (ferromagnetic in r²SCAN, unlike the real metal; the moments lower that metal by about 40 meV per Sc atom), hcp Hf and ferromagnetic fcc Co (lower in r²SCAN than its usual form).", "Our list of phases has no other structure of this formula, so none was compared.", "r²SCAN puts the magnetic metals Cr, Fe and Co too low in energy beside many of their compounds, so one that has been made can seem unstable, most of all where that element is among its competing phases. In our tests, the formation energies of CoSb, Co₂P, Zr₂Co, HfCo₂, FeGe, FeSi and Cr₃Si lay about 0.1 to 0.2 eV per atom above measured ones, but those of Pt's alloys with Cr or Fe (CrPt₃, FePt, FePt₃ and Fe₃Pt) lay about as far below.", "r²SCAN can give a metal moments that are too large, or that the real one lacks, and can choose the wrong order."], "structure": {"cell": {"a": 3.951, "b": 4.759, "c": 8.205}, "sites": [["Sc", "1a", 0, 0, 0], ["Hf", "1g", 0, 0.5, 0.5], ["Co", "1d", 0.5, 0, 0.5], ["Co", "1f", 0.5, 0.5, 0], ["Co", "2q", 0, 0, 0.3343], ["Co", "2r", 0, 0.5, 0.1643], ["Co", "4v", 0.5, 0.2503, 0.2512]], "relaxed_in": "r²SCAN", "before_relaxation": {"source": "a calculated one from the Alexandria database", "space_group": "Pmmm", "cell": {"a": 3.964, "b": 4.755, "c": 8.226}, "sites": [["Sc", "1a", 0, 0, 0], ["Hf", "1g", 0, 0.5, 0.5], ["Co", "1d", 0.5, 0, 0.5], ["Co", "1f", 0.5, 0.5, 0], ["Co", "2q", 0, 0, 0.3341], ["Co", "2r", 0, 0.5, 0.1679], ["Co", "4v", 0.5, 0.2521, 0.2526]]}}, "values": {"formation_energy_eV_per_atom": -0.086, "energy_above_hull_meV_per_atom": 68, "cohesive_energy_eV_per_atom": 4.89, "band_gap_eV": 0.0, "states_at_fermi_level_per_eV_per_atom": 0.86, "unenhanced_sommerfeld_coefficient_mJ_per_K2_per_mol_of_atoms": 2.02, "density_g_per_cm3": 8.75, "volume_Å3_per_atom": 12.86, "magnetic_order": "ferromagnetic", "kind_of_order_is_decided_in_this_method": true, "net_moment_μB_per_formula_unit": 15.41, "formation_energy_with_spin_orbit_eV_per_atom": -0.086, "band_gap_with_spin_orbit_eV": 0.0, "states_at_fermi_level_with_spin_orbit_per_eV_per_atom": 0.86, "dimensions_of_bonding": 3, "is_polar": false, "nearest_neighbours_Å": {"Co–Co": 2.36, "Sc–Co": 2.73, "Hf–Co": 2.74}, "neighbours": {"Sc": "18 Co (4 at 2.73, 2 at 2.74 and 12 at 3.09 Å)", "Hf": "18 Co at 2.74 to 3.09 Å", "Co1": "8 Co (4 at 2.36 and 4 at 2.40 Å) and 4 Hf at 3.09 Å [icosahedron]", "Co2": "8 Co (4 at 2.38 and 4 at 2.39 Å) and 4 Sc at 3.09 Å [distorted icosahedron]", "Co3": "9 Co (6 at 2.40 to 2.41 and 3 at 2.72 to 2.76 Å), 2 Hf at 2.74 Å and 1 Sc at 2.74 Å", "Co4": "9 Co at 2.39 to 2.76 Å, 2 Sc at 2.73 Å and 1 Hf at 2.75 Å", "Co5": "8 Co (1 at 2.36, 3 at 2.38 and 4 at 2.41 Å), 2 Hf at 3.08 Å and 2 Sc at 3.09 Å [distorted icosahedron]"}, "shortest_distances_of_other_pairs_Å": {"Sc–Sc": 3.95, "Hf–Hf": 3.95}, "lowest_mixture_of_other_formulas": [{"formula": "Hf6Co23", "space_group": "Fm-3m", "share_of_atoms": 0.403, "formation_energy_eV_per_atom": -0.211, "structure_is_from": "the Materials Project"}, {"formula": "Co", "share_of_atoms": 0.347}, {"formula": "ScCo2", "space_group": "Fd-3m", "share_of_atoms": 0.25, "formation_energy_eV_per_atom": -0.275, "structure_is_from": "the Materials Project"}], "energy_above_that_mixture_meV_per_atom": 68}, "run_times": {"relaxation_and_ground_state": ["The learned potential PET-OMat, first guess at the structure, which DFT may not use (12 atoms): 10 s on 4 vCPUs (AMD EPYC).", "r²SCAN single point, 2 runs (12 atoms, spin-polarised): 95 s (72 k-points) and 1.7 min (210 k-points, light settings) on 4 vCPUs (Intel Xeon).", "r²SCAN relaxation, 5 runs (spin-polarised): from 33 s (12 atoms, 252 k-points, 7 steps) to 2.6 min (24 atoms, 128 k-points, 7 steps) on 16 vCPUs (Intel Xeon), summing to 6.8 min.", "r²SCAN single point, 20 runs (12 atoms, light settings): from 23 s (210 k-points) to 91 s (210 k-points, spin-polarised) on 4 vCPUs (Intel Xeon), summing to 19 min.", "r²SCAN single point, 20 runs (spin-polarised): from 27 s to 3.1 min (both of those: 24 atoms, 108 k-points, light settings) on 16 vCPUs, summing to 24 min.", "r²SCAN single point with band energies (12 atoms, 576 k-points, bands at 254 k-points, spin-polarised): 76 s on 16 vCPUs (Intel Xeon).", "r²SCAN single point with density of states (12 atoms, 120 k-points, 960-point k-mesh for the density of states, spin-polarised): 32 s on 16 vCPUs (Intel Xeon).", "r²SCAN+SOC single point with density of states (12 atoms, 120 k-points, 960-point k-mesh for the density of states): 2.6 min on 16 vCPUs (Intel Xeon).", "Together these used 11 vCPU-hours."]}}